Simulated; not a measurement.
{"formula": "AgSBr3", "space_group": "P-1", "property": "orbital make-up of the electronic states", "method": {"name": "r²SCAN+rVV10, with Löwdin's projections of the states", "program": "our DFT code", "known_error": "In our tests on 61 crystals, our DFT code and VASP agreed within 0.05 eV on a centre and 1 point on a share nine times in ten, but another choice of orbitals often changes a share by 10 to 60% of itself, and typically moves a centre by 0.1 eV, or by 0.3 for an early metal's d and 0.7 for a metal's p."}, "notes": ["Our DFT code projects the states on free atoms' orbitals, made orthogonal by Löwdin's method, and our own script averages over energy, so counts and shares are approximate.", "A shell's centre is the mean energy of the middle 80% of its filled states, over all its element's atoms, and its marks are the means around their 10% and 90% points. Its count includes its share of the bonds, so a formally empty shell has one too.", "Energies are from the Fermi level, and states are counted down to −12 eV, or −17 for S 3p and Br 4p. A shell may have gaps between its marks, so its centre is a mean and needn't be a level. Weight in a distant band can pull a mark far out, and the centre too.", "Densities of states are of both spins, and are converged to about 5%, except beside narrow peaks and in dips. Those at the Fermi level are averaged over about 0.1 eV, so beside a steep edge they take in its tail.", "The rest of the states lies in shells that aren't named, such as most elements' outer s, or in no orbital, as between the atoms. Most metals' empty p shells aren't projected on, so their neighbours' counts and shares take in part of that weight.", "These states are calculated without spin–orbit coupling, which would split Br 4p.", "The remaining notes are on the crystal's structure and ground state.", "Without a U, r²SCAN+rVV10 can turn an insulating oxide or halide with moments into a metal.", "r²SCAN+rVV10 can give a metal moments that are too large, or that the real one lacks, and can choose the wrong order."], "caution": "The crystal's structure or ground state is in some doubt; see the notes after the results.", "values": {"filled_shells": {"Ag 4d": {"electrons_per_atom": 9.7, "centre_eV": -3.17, "lower_mark_eV": -4.5, "upper_mark_eV": -1.4}, "S 3p": {"electrons_per_atom": 3.8, "centre_eV": null, "lower_mark_eV": null, "upper_mark_eV": -1.0}, "Br 4p": {"electrons_per_atom": 5.3, "centre_eV": -2.65, "lower_mark_eV": -5.1, "upper_mark_eV": -0.9}}, "states_at_the_fermi_level_per_eV_per_atom": 0.28, "mean_states_per_eV_per_atom_in_ranges_from_the_fermi_level": {"−1.5 to 0 eV": 0.72, "−0.3 to 0 eV": 0.35, "0 to 0.3 eV": 0.27, "0 to 1.5 eV": 0.13}, "shares_at_the_fermi_level_percent": {"Br 4p": 61, "Ag 4d": 27, "S 3p": 10, "the rest": 2}, "states_at_the_fermi_level_per_eV_per_atom_of_its_element": {"Ag 4d": 0.38, "S 3p": 0.13, "Br 4p": 0.28}}, "structure": {"cell": {"a": 3.998, "b": 5.438, "c": 12.707, "alpha": 93.06, "beta": 92.5, "gamma": 93.59}, "sites": [["Ag", "2i", 0.2017, 0.2413, 0.4105], ["S", "2i", 0.1142, 0.4419, 0.0652], ["Br", "2i", 0.1852, 0.7439, 0.4267], ["Br", "2i", 0.3153, 0.8063, 0.1415], ["Br", "2i", 0.3904, 0.7618, 0.7425]], "relaxed_in": "r²SCAN+rVV10", "starting_structure": "a calculated one from the Alexandria database"}, "ground_state": {"method": "r²SCAN+rVV10", "program": "our DFT code", "energy_above_hull_meV_per_atom": 48, "magnetic_order": "ferromagnetic", "kind_of_order_is_decided_in_this_method": false}, "notes_on_the_results": {"notes": ["Part of S 3p lies far down, among the s bands, which pull its lower mark down to −8.5 eV, and can pull its centre too, which comes out at −4.33 eV, so neither is given as a value.", "Within 1.5 eV of the Fermi level the density of states, per eV and atom and averaged over about 0.1 eV, is highest (1.07) at −1.30 eV. Unaveraged, it is under 0.002, as in a gap or a very light band, from about +0.58 to +1.58 eV.", "The remaining notes are on the crystal's structure and ground state.", "The magnetic order is undecided, since the lowest states are too close to rank with confidence."]}, "run_times": {"this_property": ["Our DFT code, r²SCAN+rVV10 single point with density of states, 2 runs (10 atoms, 1,224-point k-mesh for the density of states, spin-polarised): 53 s (189 k-points) and 4.7 min (700 k-points) on 16 vCPUs."]}}